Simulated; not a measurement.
{"subject": "A step of wet etching: the Si–O bond of Si(OH)₂F–OSiH₃, attacked in water by H₃PO₄, with no further water molecules", "context": "The cluster is a free molecule that stands for one site of SiO₂, with no lattice to hold it. The etchant is met in hot phosphoric acid. Clusters and etchants are crossed systematically, so this needn't be a workable etch, and one step's rate isn't a film's etch rate.", "cluster_smiles": "O[Si:1](O)(F)[O:2][SiH3]", "etchant_smiles": "[OH:3]P(O)(O)=O", "numbered_atoms": "1 is the centre, 2 leaves it, and 3 or an atom like it attacks. Protons on N, O, S and halogens are free to move, so the names are of the starting forms.", "total_charge": 0, "method": {"search": "A learned potential (OrbMol-v2), with a correction for the solvent that we fitted to DFT, searched at random for the complexes, intermediates and saddles, with protons passing directly or by way of the other molecules. It kept only paths on which the named etchant breaks the named bond, though a water may bind the centre too, and which leave the cluster's other bonds whole. So an attack by another of the molecules, on another bond or on a capping group may be faster. Most of that search ran on a quicker network that we taught to copy the potential, which then refined the lowest. All structures are closed shells, so no path by way of radicals, or of the solid's own electrons and holes, was searched.", "structures_and_vibrations": "B3LYP-D4 in PySCF, in a C-PCM continuum of water with SMD's radii (but at least 2 Å for metals), then converged the lowest candidates, followed each saddle downhill to both its ends by relaxations in short steps, and gave the vibrations, by differences of its forces. Its basis is def2-SVP on H to F, and def2-TZVP on heavier atoms without the main groups' f functions, with diffuse functions on N, chalcogens and halogens. Every structure, vibration and energy here is from DFT or beyond. ", "energies": "Final energies are single points by PySCF, in the def2-TZVPD basis with density fitting, in SMD's continuum of water at 25 °C, with SMD18's radii for Br and I and at least 2 Å for each metal. Elements past Kr have def2's scalar-relativistic core potentials, and there is no other relativity, no spin–orbit coupling and no counterpoise correction. The second continuum is C-PCM, with 1.2 times the van der Waals radii (1.32 Å for H, and at least 2.4 Å for metals) and no surface tensions. The values in a vacuum are on the same structures. There most ions with two or more negative charges don't bind their last electrons, which only the basis holds in. CCSD(T) is a composite estimate of its basis limit in a vacuum, with ωB97M-V's solvation energy added: Hartree–Fock in quadruple zeta, MP2's correlation extrapolated from triple and quadruple zeta (both by PySCF), and Psi4's DLPNO-CCSD(T) less its local MP2 in triple zeta, with its normal cut-offs, but for a tight one on pairs and looser ones on triples. The bases are jun-cc-pV(n+d)Z for H, B to F and Al to Cl, cc-pwCVnZ for the d block, and aug-cc-pwCVnZ less its highest diffuse shell for the heavier p block, with core potentials from Cu on. The d block's outer cores and the heavier p block's d shells are correlated, and other cores are frozen. On 14 small reactions of ours, the local approximation was 0.014 eV (0.6% of their mean size) from canonical CCSD(T) on average, and at most 0.04 eV (3%), and bound every complex a little too weakly.", "charges_and_bond_orders": "Charges, Wiberg's bond orders (both in intrinsic atomic orbitals) and frontier levels are ωB97M-V's in SMD. Atoms are numbered by their lines in that point's own structure, and angles are in degrees.", "free_energies": "A free energy adds to each method's energy the zero-point and thermal terms of a rigid rotor and harmonic oscillator, with Grimme's free-rotor entropy for soft modes, at 1 mol/L. Each state is the lowest arrangement that was found for it, with no symmetry number or entropy of conformers, so values are for one bond. Changes of conformer and of hydrogen bonds, the moves of protons away from an intermediate's centre or within the reactants' and products' complexes, and a metal's uptake of water are all taken to be fast.", "barriers_and_rates": "The barrier is the largest rise in free energy along the path, from the separate reactants, their complex, or any intermediate that is reached before that rise's top. B3LYP-D4, with estimated thermal terms, judges which minima off the path are so reached. But where such a minimum seemed deep enough to raise the barrier, and its way in lay within about 30 kJ/mol of that top, ωB97M-V at 25 °C settles it for all methods. Every method's barrier is along the path that is lowest by ωB97M-V, which needn't be its own lowest. Rates are Eyring's, with no tunnelling or recrossing. The continuum is that of pure water at 25 °C at every temperature, which is a rough stand-in for a hot or concentrated bath, and its own entropy is counted in the energy. Bringing molecules together costs a gas's entropy here, so a barrier from the separate reactants probably grows too fast with temperature, by roughly 15 kJ/mol in 100 K, and these rates give no reliable activation energy."}, "known_errors": "These calculations missed their check against measurements, in every method. On 31 measured rates of molecules in water, ωB97M-V's barriers are 13 kJ/mol (17%) off on average, which is over a hundredfold in rate. It orders 49 of 53 clearly different pairs of molecules' rates rightly, but its differences are about as far off as the measured ones are large. Against 19 etch rates of Si, Ge and their compounds, each taken as one site's barrier, it's 27 kJ/mol (30%) off, and orders only 16 of 21 clear pairs rightly, so it doesn't predict selectivities. Its 22 activation energies are 30 kJ/mol (51%) too low on average. No molecule tested an oxidation, fluoride's attack on Si, or any bond of Si or Ge but Si–O, and nothing tested HfO₂, ZrO₂, a low-k film or any III–V compound but AlN. For Si–O bonds, ωB97M-V's barriers are 13 kJ/mol (19%) too high on average for four methylsiloxanes with H₃O⁺ and OH⁻, but 30 (30%) too low against six etch rates of silica. In our own tests, three new searches in place of the one, with an earlier and less thorough way of following them up, moved 102 barriers by 4 kJ/mol (6%) on average, 13 of them by over 10, and by at most 26. Converging and vibrating the structures again in a triple-zeta basis on every atom moved 21 smaller cases' barriers by 1.2 kJ/mol (1.4%) on average, and by at most 4. The forces leave out the grid's response. Adding it, on a finer grid, moved 34 structures' free energies by 0.3 kJ/mol on average (0.4% of a typical barrier), and by at most 3.", "separate_reactants": {"about": "The zero of every level is the cluster alone at 1 mol/L, and the etchant together with its waters at 1 mol/L, each in the continuum.", "cluster": {"centre": "Si2", "centre's_charge": 2.03, "centre's_neighbours": [{"atoms": "Si2–O5", "group": "O(Si), which leaves", "length_ang": 1.601, "bond_order": 0.75, "charge": -1.02, "hydrogen_bonds_accepted": 0}, {"atoms": "Si2–O1", "group": "OH", "length_ang": 1.622, "bond_order": 0.77, "charge": -0.91, "hydrogen_bonds_accepted": 0, "angle_from_the_leaving_atom": 113}, {"atoms": "Si2–O3", "group": "OH", "length_ang": 1.62, "bond_order": 0.77, "charge": -0.91, "hydrogen_bonds_accepted": 0, "angle_from_the_leaving_atom": 109}, {"atoms": "Si2–F4", "group": "F", "length_ang": 1.611, "bond_order": 0.62, "charge": -0.59, "hydrogen_bonds_accepted": 0, "angle_from_the_leaving_atom": 107}], "highest_filled_eV": -11.373, "lowest_empty_eV": 0.613, "imaginary_modes_counted_as_real_per_cm": ["38i"]}, "etchant_with_its_waters": {"molecules": "H₃PO₄", "highest_filled_eV": -11.412}}, "mechanism": "associative: the centre takes a new group, and the bond breaks afterwards", "lowest_path_found": [{"point": "the reactants' complex", "molecules": "Si₂H₅O₃F + H₃PO₄", "free_energy_at_25_C_kJ_per_mol": {"ωB97M-V": 14.0, "PBE0-D3(BJ)": 7.7, "r²SCAN-D4": 8.6, "LC-ωPBE-D3(BJ)": 12.3, "CCSD(T)": 15.2, "ωB97M-V in C-PCM": 11.4}, "energy_without_thermal_terms_by_ωB97M-V_kJ_per_mol": -41.8, "centre": "Si2", "centre's_charge": 2.02, "centre's_neighbours": [{"atoms": "Si2–O5", "group": "O(Si), which leaves", "length_ang": 1.607, "bond_order": 0.75, "charge": -1.02, "hydrogen_bonds_accepted": 0}, {"atoms": "Si2–O1", "group": "OH", "length_ang": 1.644, "bond_order": 0.71, "charge": -0.88, "hydrogen_bonds_accepted": 1, "angle_from_the_leaving_atom": 111}, {"atoms": "Si2–O3", "group": "OH", "length_ang": 1.61, "bond_order": 0.8, "charge": -0.93, "hydrogen_bonds_accepted": 0, "angle_from_the_leaving_atom": 115}, {"atoms": "Si2–F4", "group": "F", "length_ang": 1.6, "bond_order": 0.64, "charge": -0.58, "hydrogen_bonds_accepted": 0, "angle_from_the_leaving_atom": 107}]}, {"point": "saddle 1", "what": "Between the two ends of its descents, Si2–O11 forms.", "unstable_mode_per_cm": "122i", "that_mode_mostly_changes": ["Si2–O11"], "free_energy_at_25_C_kJ_per_mol": {"ωB97M-V": 37.0, "PBE0-D3(BJ)": 38.9, "r²SCAN-D4": 36.4, "LC-ωPBE-D3(BJ)": 38.4, "CCSD(T)": 43.8, "ωB97M-V in C-PCM": 36.3}, "energy_without_thermal_terms_by_ωB97M-V_kJ_per_mol": -24.2, "centre": "Si2", "centre's_charge": 1.96, "centre's_neighbours": [{"atoms": "Si2–O5", "group": "O(Si), which leaves", "length_ang": 1.622, "bond_order": 0.73, "charge": -1.02, "hydrogen_bonds_accepted": 0}, {"atoms": "Si2–O1", "group": "OH", "length_ang": 1.641, "bond_order": 0.75, "charge": -0.91, "hydrogen_bonds_accepted": 0, "angle_from_the_leaving_atom": 119}, {"atoms": "Si2–O3", "group": "OH", "length_ang": 1.66, "bond_order": 0.69, "charge": -0.86, "hydrogen_bonds_accepted": 1, "angle_from_the_leaving_atom": 117}, {"atoms": "Si2–F4", "group": "F", "length_ang": 1.651, "bond_order": 0.56, "charge": -0.62, "hydrogen_bonds_accepted": 0, "angle_from_the_leaving_atom": 98}, {"atoms": "Si2–O11", "group": "O(P)", "length_ang": 2.222, "bond_order": 0.22, "charge": -0.98, "hydrogen_bonds_accepted": 0, "angle_from_the_leaving_atom": 83}]}, {"point": "intermediate 1", "what": "an adduct", "molecules": "Si₂H₈PO₇F", "free_energy_at_25_C_kJ_per_mol": {"ωB97M-V": 31.7, "PBE0-D3(BJ)": 32.3, "r²SCAN-D4": 30.0, "LC-ωPBE-D3(BJ)": 30.5, "CCSD(T)": 38.9, "ωB97M-V in C-PCM": 30.7}, "energy_without_thermal_terms_by_ωB97M-V_kJ_per_mol": -28.3, "centre": "Si2", "centre's_charge": 1.94, "centre's_neighbours": [{"atoms": "Si2–O5", "group": "O(Si), which leaves", "length_ang": 1.642, "bond_order": 0.7, "charge": -1.02, "hydrogen_bonds_accepted": 0}, {"atoms": "Si2–O1", "group": "OH", "length_ang": 1.679, "bond_order": 0.67, "charge": -0.86, "hydrogen_bonds_accepted": 1, "angle_from_the_leaving_atom": 118}, {"atoms": "Si2–O3", "group": "OH", "length_ang": 1.656, "bond_order": 0.73, "charge": -0.91, "hydrogen_bonds_accepted": 0, "angle_from_the_leaving_atom": 120}, {"atoms": "Si2–F4", "group": "F", "length_ang": 1.684, "bond_order": 0.53, "charge": -0.64, "hydrogen_bonds_accepted": 0, "angle_from_the_leaving_atom": 94}, {"atoms": "Si2–O11", "group": "O(P)", "length_ang": 1.939, "bond_order": 0.36, "charge": -0.96, "hydrogen_bonds_accepted": 0, "angle_from_the_leaving_atom": 88}]}, {"point": "saddle 2", "what": "Between the two ends of its descents, H19 moves from O10 to O5.", "unstable_mode_per_cm": "409i", "that_mode_mostly_changes": ["O5–H19", "O10–H19"], "free_energy_at_25_C_kJ_per_mol": {"ωB97M-V": 59.8, "PBE0-D3(BJ)": 56.4, "r²SCAN-D4": 52.2, "LC-ωPBE-D3(BJ)": 55.7, "CCSD(T)": 67.4, "ωB97M-V in C-PCM": 58.0}, "energy_without_thermal_terms_by_ωB97M-V_kJ_per_mol": 6.1, "centre": "Si2", "centre's_charge": 1.93, "centre's_neighbours": [{"atoms": "Si2–O5", "group": "O(Si), which leaves", "length_ang": 1.803, "bond_order": 0.47, "charge": -0.95, "hydrogen_bonds_accepted": 1}, {"atoms": "Si2–O1", "group": "OH", "length_ang": 1.661, "bond_order": 0.72, "charge": -0.9, "hydrogen_bonds_accepted": 0, "angle_from_the_leaving_atom": 88}, {"atoms": "Si2–O3", "group": "OH", "length_ang": 1.66, "bond_order": 0.73, "charge": -0.91, "hydrogen_bonds_accepted": 0, "angle_from_the_leaving_atom": 90}, {"atoms": "Si2–F4", "group": "F", "length_ang": 1.698, "bond_order": 0.52, "charge": -0.64, "hydrogen_bonds_accepted": 0, "angle_from_the_leaving_atom": 176}, {"atoms": "Si2–O11", "group": "O(P)", "length_ang": 1.736, "bond_order": 0.55, "charge": -0.95, "hydrogen_bonds_accepted": 0, "angle_from_the_leaving_atom": 89}], "other_changing_bonds": [{"atoms": "O5–H19", "length_ang": 1.302, "bond_order": 0.32}, {"atoms": "O10–H19", "length_ang": 1.129, "bond_order": 0.5}]}, {"point": "intermediate 2", "what": "an adduct", "molecules": "Si₂H₈PO₇F", "free_energy_at_25_C_kJ_per_mol": {"ωB97M-V": 54.2, "PBE0-D3(BJ)": 54.7, "r²SCAN-D4": 53.0, "LC-ωPBE-D3(BJ)": 53.3, "CCSD(T)": 59.6, "ωB97M-V in C-PCM": 52.4}, "energy_without_thermal_terms_by_ωB97M-V_kJ_per_mol": -8.6, "centre": "Si2", "centre's_charge": 1.96, "centre's_neighbours": [{"atoms": "Si2–O5", "group": "OH(Si), which leaves", "length_ang": 2.044, "bond_order": 0.3, "charge": -0.84, "hydrogen_bonds_accepted": 0}, {"atoms": "Si2–O1", "group": "OH", "length_ang": 1.64, "bond_order": 0.76, "charge": -0.9, "hydrogen_bonds_accepted": 0, "angle_from_the_leaving_atom": 87}, {"atoms": "Si2–O3", "group": "OH", "length_ang": 1.643, "bond_order": 0.74, "charge": -0.89, "hydrogen_bonds_accepted": 0, "angle_from_the_leaving_atom": 82}, {"atoms": "Si2–F4", "group": "F", "length_ang": 1.652, "bond_order": 0.56, "charge": -0.62, "hydrogen_bonds_accepted": 0, "angle_from_the_leaving_atom": 178}, {"atoms": "Si2–O9", "group": "O(P)", "length_ang": 1.683, "bond_order": 0.61, "charge": -0.96, "hydrogen_bonds_accepted": 0, "angle_from_the_leaving_atom": 86}]}, {"point": "saddle 3", "what": "Between the two ends of its descents, Si2–O5 breaks.", "unstable_mode_per_cm": "73i", "that_mode_mostly_changes": ["Si2–O5"], "free_energy_at_25_C_kJ_per_mol": {"ωB97M-V": 55.0, "PBE0-D3(BJ)": 56.2, "r²SCAN-D4": 54.4, "LC-ωPBE-D3(BJ)": 55.4, "CCSD(T)": 60.6, "ωB97M-V in C-PCM": 53.0}, "energy_without_thermal_terms_by_ωB97M-V_kJ_per_mol": -7.9, "centre": "Si2", "centre's_charge": 1.97, "centre's_neighbours": [{"atoms": "Si2–O5", "group": "OH(Si), which leaves", "length_ang": 2.163, "bond_order": 0.25, "charge": -0.85, "hydrogen_bonds_accepted": 0}, {"atoms": "Si2–O1", "group": "OH", "length_ang": 1.633, "bond_order": 0.77, "charge": -0.9, "hydrogen_bonds_accepted": 0, "angle_from_the_leaving_atom": 84}, {"atoms": "Si2–O3", "group": "OH", "length_ang": 1.636, "bond_order": 0.75, "charge": -0.89, "hydrogen_bonds_accepted": 0, "angle_from_the_leaving_atom": 80}, {"atoms": "Si2–F4", "group": "F", "length_ang": 1.641, "bond_order": 0.57, "charge": -0.61, "hydrogen_bonds_accepted": 0, "angle_from_the_leaving_atom": 179}, {"atoms": "Si2–O9", "group": "O(P)", "length_ang": 1.671, "bond_order": 0.62, "charge": -0.97, "hydrogen_bonds_accepted": 0, "angle_from_the_leaving_atom": 85}]}, {"point": "the products' complex", "molecules": "SiH₄PO₆F + SiH₄O", "free_energy_at_25_C_kJ_per_mol": {"ωB97M-V": 33.0, "PBE0-D3(BJ)": 27.5, "r²SCAN-D4": 29.1, "LC-ωPBE-D3(BJ)": 31.7, "CCSD(T)": 33.8, "ωB97M-V in C-PCM": 38.6}, "energy_without_thermal_terms_by_ωB97M-V_kJ_per_mol": -22.1, "centre": "Si2", "centre's_charge": 2.04, "centre's_neighbours": [{"atoms": "Si2–O5", "group": "OH(Si), which leaves", "length_ang": 3.816, "bond_order": 0, "charge": -0.84, "hydrogen_bonds_accepted": 2}, {"atoms": "Si2–O1", "group": "OH", "length_ang": 1.606, "bond_order": 0.81, "charge": -0.92, "hydrogen_bonds_accepted": 0}, {"atoms": "Si2–O3", "group": "OH", "length_ang": 1.611, "bond_order": 0.79, "charge": -0.91, "hydrogen_bonds_accepted": 0}, {"atoms": "Si2–F4", "group": "F", "length_ang": 1.599, "bond_order": 0.63, "charge": -0.58, "hydrogen_bonds_accepted": 0}, {"atoms": "Si2–O9", "group": "O(P)", "length_ang": 1.644, "bond_order": 0.66, "charge": -0.98, "hydrogen_bonds_accepted": 0}]}], "barrier": {"at_25_C_kJ_per_mol": {"ωB97M-V": 59.8, "PBE0-D3(BJ)": 56.4, "r²SCAN-D4": 54.4, "LC-ωPBE-D3(BJ)": 55.7, "CCSD(T)": 67.4, "ωB97M-V in C-PCM": 58.0}, "range_over_the_methods_kJ_per_mol": 13.0, "that_range_as_percent_of_ωB97M-V's_barrier": 22, "by_ωB97M-V_it_runs": "from the separate reactants to saddle 2", "its_parts_by_ωB97M-V_kJ_per_mol": {"energy_in_a_vacuum": -21.2, "the_continuum": 27.4, "zero_point_energy": 1.2, "thermal_enthalpy": -2.5, "minus_T_times_entropy": 55.0}, "the_same_rise_by_the_structures'_B3LYP-D4_kJ_per_mol": 63.3}, "rates": [{"celsius": 25, "barrier_by_ωB97M-V_kJ_per_mol": 59.8, "log10_of_the_rate_per_second_with_1_mol_per_L_of_etchant": {"ωB97M-V": 2.3, "PBE0-D3(BJ)": 2.9, "r²SCAN-D4": 3.3, "LC-ωPBE-D3(BJ)": 3.0, "CCSD(T)": 1.0, "ωB97M-V in C-PCM": 2.6}, "log10_of_the_dilute_rate_constant_from_the_separate_reactants_by_ωB97M-V_L_per_mol_s": 2.3}, {"celsius": 80, "barrier_by_ωB97M-V_kJ_per_mol": 70.1, "log10_of_the_rate_per_second_with_1_mol_per_L_of_etchant": {"ωB97M-V": 2.5, "PBE0-D3(BJ)": 3.0, "r²SCAN-D4": 3.3, "LC-ωPBE-D3(BJ)": 3.1, "CCSD(T)": 1.4, "ωB97M-V in C-PCM": 2.8}}, {"celsius": 160, "barrier_by_ωB97M-V_kJ_per_mol": 85.0, "log10_of_the_rate_per_second_with_1_mol_per_L_of_etchant": {"ωB97M-V": 2.7, "PBE0-D3(BJ)": 3.1, "r²SCAN-D4": 3.4, "LC-ωPBE-D3(BJ)": 3.2, "CCSD(T)": 1.8, "ωB97M-V in C-PCM": 2.9}}], "net_reaction": {"about": "That bond's reaction with the neutral reagent, between separate molecules in the continuum with no explicit water, each at 1 mol/L but for water, which is pure. Against eight measured equilibria, ωB97M-V's net reactions are 28 kJ/mol (109%) too favourable for the four in which HF replaces a borate's OH, and 6 (47%) off on average for the rest.", "smiles": "O=P(O)(O)O + O[Si](O)(F)O[SiH3] >> O=P(O)(O)O[Si](O)(O)F + O[SiH3]", "free_energy_at_25_C_kJ_per_mol": {"ωB97M-V": 17.0, "PBE0-D3(BJ)": 16.9, "r²SCAN-D4": 16.9, "LC-ωPBE-D3(BJ)": 16.7, "CCSD(T)": 17.7, "ωB97M-V in C-PCM": 18.8}, "energy_without_thermal_terms_by_ωB97M-V_kJ_per_mol": 13.4}, "other_saddles_or_held_points": {"about": "These are the structures' own B3LYP-D4 energies, with no thermal terms, above the reactants' complex. None is on the paths above.", "list": [{"between": ["the products' complex", "intermediate 1"], "is_a_saddle": true, "energy_kJ_per_mol": 71.8, "changing_bonds_ang": ["Si–O 1.87", "O–H 1.28", "O–H 1.14"]}, {"between": ["the reactants' complex", "intermediate 2"], "is_a_saddle": true, "energy_kJ_per_mol": 79.0, "changing_bonds_ang": ["Si–O 1.82", "Si–O 1.77", "O–H 1.04", "O–H 1.50"]}, {"between": ["the reactants' complex", "the products' complex"], "is_a_saddle": true, "energy_kJ_per_mol": 80.1, "changing_bonds_ang": ["Si–O 1.84", "Si–O 1.76", "O–H 1.04", "O–H 1.50"]}]}, "starts_in_the_search": 12500, "series": ["Si–OSiH₃, with OH or F on the centre, in which what changes is the number of F groups on the centre", "Si(OH)₂F–OSiH₃ with each etchant"], "structures_ang": {"the separate cluster": ["O -0.941 -0.602 2.108", "Si -0.196 0.343 1.020", "O 1.367 0.497 1.417", "F -0.907 1.789 1.046", "O -0.298 -0.211 -0.478", "Si 0.208 -0.415 -2.037", "H -1.900 -0.738 2.070", "H 1.624 0.772 2.311", "H -0.472 0.583 -2.893", "H -0.159 -1.785 -2.459", "H 1.676 -0.231 -2.105"], "the reactants' complex": ["O -0.177 -0.065 2.104", "Si 1.089 -0.971 1.576", "O 2.194 0.024 0.960", "F 1.775 -1.695 2.827", "O 0.586 -2.129 0.583", "Si -0.302 -2.615 -0.728", "O -0.638 3.321 -1.489", "P -0.402 1.903 -0.841", "O 0.979 1.383 -0.980", "O -0.909 2.052 0.632", "O -1.507 1.009 -1.525", "H -0.979 -0.501 2.435", "H 1.875 0.592 0.208", "H 0.242 -1.978 -1.949", "H -0.189 -4.086 -0.819", "H -1.715 -2.217 -0.533", "H 0.039 3.992 -1.285", "H -0.672 1.295 1.242", "H -1.290 0.684 -2.418"], "saddle 1": ["O 0.310 -2.087 -1.339", "Si -0.708 -1.519 -0.183", "O -0.160 -1.436 1.382", "F -1.660 -2.856 0.002", "O -1.864 -0.467 -0.616", "Si -2.099 1.112 -1.039", "O 1.340 2.516 0.587", "P 1.592 0.971 0.451", "O 1.641 0.338 1.882", "O 3.058 1.040 -0.109", "O 0.612 0.254 -0.410", "H 0.120 -2.993 -1.630", "H -0.475 -2.129 1.984", "H -1.375 1.445 -2.286", "H -3.556 1.260 -1.268", "H -1.687 2.025 0.053", "H 0.444 2.768 0.877", "H 0.975 -0.420 1.922", "H 3.490 0.180 -0.261"], "intermediate 1": ["O 0.347 -1.932 -0.352", "Si -0.851 -1.139 0.517", "O -0.703 -0.933 2.154", "F -1.802 -2.524 0.639", "O -1.981 -0.293 -0.322", "Si -2.123 1.177 -1.055", "O 2.564 1.214 1.311", "P 1.725 0.748 0.077", "O 2.414 -0.474 -0.597", "O 1.885 2.020 -0.814", "O 0.293 0.420 0.388", "H 0.205 -2.877 -0.511", "H -1.187 -1.594 2.671", "H -1.053 1.384 -2.060", "H -3.438 1.183 -1.738", "H -2.087 2.276 -0.061", "H 2.652 0.566 2.035", "H 1.746 -1.243 -0.627", "H 1.393 2.021 -1.655"], "saddle 2": ["O -0.918 -0.995 -1.877", "Si -1.108 0.044 -0.595", "O -2.231 -0.143 0.613", "F -2.111 1.078 -1.495", "O 0.043 -0.986 0.336", "Si 0.172 -2.649 0.325", "O 2.334 2.343 -0.488", "P 1.206 1.774 0.422", "O 0.919 3.035 1.289", "O 1.633 0.568 1.254", "O -0.017 1.383 -0.418", "H -1.454 -0.779 -2.654", "H -3.061 0.331 0.455", "H -1.176 -3.254 0.256", "H 0.999 -3.112 -0.813", "H 0.836 -3.022 1.595", "H 2.709 1.735 -1.152", "H 0.267 2.930 2.007", "H 0.958 -0.280 0.937"], "intermediate 2": ["O 1.327 0.108 -1.964", "Si 0.695 0.984 -0.731", "O 1.583 1.642 0.484", "F 0.519 2.362 -1.625", "O 0.907 -0.689 0.424", "Si 1.982 -0.919 1.714", "O -2.707 -0.465 -1.799", "P -2.041 -0.293 -0.381", "O -0.959 0.817 -0.473", "O -1.506 -1.604 0.062", "O -3.091 0.390 0.573", "H 1.592 -0.801 -1.762", "H 1.837 2.571 0.370", "H 1.861 -2.351 2.067", "H 3.338 -0.609 1.226", "H 1.606 -0.078 2.868", "H -3.132 0.328 -2.176", "H -3.901 -0.124 0.744", "H 0.091 -1.270 0.376"], "saddle 3": ["O 0.505 2.158 0.878", "Si 0.580 1.249 -0.477", "O 1.966 0.602 -1.059", "F 0.414 2.494 -1.533", "O 0.822 -0.404 0.896", "Si 2.180 -1.389 1.051", "O -2.520 -1.315 -1.446", "P -2.042 -0.302 -0.340", "O -0.828 0.469 -0.927", "O -1.741 -1.033 0.912", "O -3.123 0.841 -0.222", "H 0.623 1.691 1.718", "H 2.386 1.075 -1.794", "H 1.915 -2.279 2.205", "H 2.390 -2.202 -0.166", "H 3.337 -0.515 1.323", "H -2.807 -0.928 -2.294", "H -3.986 0.571 0.142", "H -0.069 -0.783 1.132"], "the products' complex": ["O -1.332 1.225 -0.892", "Si -1.216 1.818 0.596", "O -2.517 2.658 1.039", "F -0.012 2.865 0.707", "O 0.063 -1.050 -1.572", "Si 1.642 -0.915 -2.165", "O -0.139 -1.068 3.411", "P 0.005 -0.614 2.022", "O -0.891 0.635 1.690", "O -0.377 -1.751 1.009", "O 1.431 -0.063 1.603", "H -0.837 0.419 -1.176", "H -3.404 2.271 0.981", "H 1.590 -0.755 -3.635", "H 2.190 0.284 -1.503", "H 2.412 -2.124 -1.800", "H -0.560 -1.599 -2.080", "H -0.217 -1.550 0.045", "H 2.171 -0.686 1.720"]}, "run_times": ["search by a learned potential (OrbMol-v2) plus a model of solvation, 3 runs (11 to 19 atoms): 97 to 1,602 s each on 16 vCPUs (AMD EPYC, Intel Xeon).", "convergence of saddles, with the descents to their ends, by B3LYP-D4 in C-PCM water, in PySCF, 6 runs (19 atoms): 337 to 507 s each on 8 vCPUs (AMD EPYC, Intel Xeon).", "relaxation of the lowest candidates by B3LYP-D4 in C-PCM water, in PySCF, 4 runs (19 atoms): 353 to 621 s each on 8 vCPUs (AMD EPYC, Intel Xeon).", "vibrations by B3LYP-D4 in C-PCM water, in PySCF, 8 runs (13 to 19 atoms): 157 to 527 s each on 16 vCPUs (AMD EPYC, Intel Xeon).", "def2-TZVPD single points in PySCF, in four functionals in SMD water, and in ωB97M-V also in C-PCM and a vacuum, 14 runs (6 to 19 atoms): 39 to 877 s each on 4 vCPUs (AMD EPYC, Intel Xeon).", "relaxation of the lowest candidates by B3LYP-D4 in C-PCM water, in PySCF, 4 runs (6 to 13 atoms): 17 to 359 s each on 4 vCPUs (AMD EPYC).", "vibrations by B3LYP-D4 in C-PCM water, in PySCF, 3 runs (6 to 11 atoms): 21 to 245 s each on 4 vCPUs (AMD EPYC).", "search by a learned potential (OrbMol-v2) plus a model of solvation, 2 runs (6 to 8 atoms): 18 to 161 s each on 4 vCPUs (AMD EPYC)."]}